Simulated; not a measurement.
{"formula": "KI", "space_group": "Fm-3m", "property": "the elastic constants, and the bulk, shear and Young's moduli, in a hybrid", "method": {"name": "small strains in a hybrid, starting from the crystal as relaxed in B3LYP", "program": "dft", "run_in": "B3LYP", "as_run": ["The DFT code strained the relaxed crystal in B3LYP. Its stresses are corrected for a coarse k-mesh by runs of r²SCAN."], "in_general": "The crystal is strained slightly along each independent direction, in the hybrid that relaxed it and its own magnetic order. Each cell's atoms are relaxed on a coarse k-mesh, and r²SCAN's change of stress on a fine one corrects for that, except in a magnetic or correlated insulator, or where a strain nearly closes r²SCAN's gap. The moduli are Hill's means at 0 K. The DFT code relaxes the crystal and each strained cell's atoms, and gives the stresses. Our own scripts combine them and fit the constants."}, "notes": ["The DFT code strained the relaxed crystal in B3LYP. Its stresses are corrected for a coarse k-mesh by runs of r²SCAN."], "structure": {"cell": {"a": 7.258}, "sites": [["K", "4a", 0, 0, 0], ["I", "4b", 0.5, 0.5, 0.5]], "relaxed_in": "B3LYP", "starting_structure": "a measured one from the Crystallography Open Database"}, "values": {"bulk_modulus_in_GPa": 10, "shear_modulus_in_GPa": 6, "Young's_modulus_in_GPa": 14}, "notes_on_the_results": {"notes": ["Elastic constants in GPa (atoms relaxed under strains of about 1%): C₁₁ = 22.1, C₁₂ = 4.0, C₄₄ = 4.2.", "A polycrystal, by Hill's mean: bulk modulus 10.0 GPa, shear modulus 5.7 GPa, Young's modulus 14.4 GPa, Poisson's ratio 0.26.", "Held at the hybrid's lattice and not its own, and with its atoms relaxed, r²SCAN gives a bulk modulus of 8.7 GPa and a shear modulus of 5.7 GPa."]}, "run_times": {"this_calculation": ["r²SCAN relaxation in a fixed cell for the elastic constants, 3 runs (2 atoms, 6×6×6 k-mesh, 1 step): 2 to 5 s each on 4 vCPUs, summing to 10 s.", "B3LYP relaxation in a fixed cell for the elastic constants, 2 runs (2 atoms, 3×3×3 k-mesh, 1 step): 3 to 4 s each on 16 vCPUs (AMD EPYC).", "r²SCAN single point for the elastic constants, 4 runs (2 atoms): from 1 s (3×3×3 k-mesh) to 2 s (6×6×6 k-mesh) on 4 vCPUs, summing to 6 s.", "Together these used 2.9 vCPU-minutes."]}}